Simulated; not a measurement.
{"formula": "SrPa2Se5", "space_group": "I4/mcm", "property": "relaxed structure and formation energy", "method": {"name": "r²SCAN+rVV10", "program": "dft", "known_error": "On compounds of Pa to Cm in our tests, with or without rVV10, it missed over 50 measured formation enthalpies by 0.07 to 0.08 eV per atom and 147 volumes by 2.2% on average. Its competing phases and elements may have used any of our builds. Put on one zero, their energies agreed within 0.13 meV per atom in nine of ten, but about one magnetic run in fifty ended in another state."}, "notes": ["A learned potential took the relaxation's first steps, and DFT finished it. No distortion of lower symmetry was looked for, except any that an order of spins or orbitals brings, so the crystal may be unstable against one.", "The values with spin–orbit coupling rest on a further run, with no atom moved and the spins started along c. All the others leave it out. With Pa to Cm we haven't tested the coupling's effect on the formation energy against measurement, and it can differ much between functionals and between programs.", "The hull is built from a list of measured and predicted phases of these elements, in the same method. Most of those were relaxed by a learned potential and then loosely by DFT, which in a few left the potential's cell as it was.", "In our tests the cohesive energies of Th to Cm missed by up to 1 eV per atom.", "The states at the Fermi level are averaged over about 0.1 eV.", "A label such as Se1 counts that element's sites, in the structure's order.", "Few compounds of Pa have been made, so a missing competing phase is likelier than usual.", "A partly filled 5f shell has several states in r²SCAN, and a calculation can end in one that is up to 0.1 eV per atom above the lowest, with another gap and another ranking of the magnetic orders.", "The moments on protactinium are the spins alone, without the orbital moment, which opposes the spin and is usually as large or larger. The real moments on protactinium, and their order, may be quite different, or they may vanish.", "Protactinium has no stable isotope, so this crystal is radioactive.", "r²SCAN puts the filled 5f levels of protactinium too high and the empty ones too low, which can close a gap, and then makes its magnetic order unreliable.", "r²SCAN+rVV10 can give a metal moments that are too large, or that the real one lacks, and can choose the wrong order."], "caution": "Some of these results are doubtful; see the notes after them.", "values": {"formation_energy_eV_per_atom": -1.824, "energy_above_hull_meV_per_atom": 20, "cohesive_energy_eV_per_atom": 5.47, "band_gap_eV": 0.0, "states_at_fermi_level_per_eV_per_atom": 0.41, "unenhanced_sommerfeld_coefficient_mJ_per_K2_per_mol_of_atoms": 0.98, "density_g_per_cm3": 7.63, "volume_Å3_per_atom": 25.68, "magnetic_order": "ferromagnetic", "kind_of_order_is_decided_in_this_method": false, "net_moment_μB_per_formula_unit": 2.0, "formation_energy_with_spin_orbit_eV_per_atom": -1.832, "band_gap_with_spin_orbit_eV": 0.0, "states_at_fermi_level_with_spin_orbit_per_eV_per_atom": 0.74, "dimensions_of_bonding": 3, "is_polar": false, "nearest_neighbours_Å": {"Pa–Se": 2.84, "Sr–Se": 3.33}, "neighbours": {"Sr": "10 Se (8 at 3.33 and 2 at 3.39 Å)", "Pa": "8 Se (2 at 2.84, 2 at 2.94 and 4 at 3.02 Å) and 1 Pa at 3.41 Å", "Se1": "4 Pa at 2.94 Å and 2 Sr at 3.39 Å", "Se2": "3 Pa (1 at 2.84 and 2 at 3.02 Å) and 2 Sr at 3.33 Å"}, "lowest_mixture_of_other_formulas": [{"formula": "PaSe2", "space_group": "Pnma", "share_of_atoms": 0.75, "formation_energy_eV_per_atom": -1.637, "structure_is_by_analogy": true}, {"formula": "SrSe", "space_group": "Fm-3m", "share_of_atoms": 0.25, "formation_energy_eV_per_atom": -2.388, "structure_is_from": "the Materials Project"}], "energy_above_that_mixture_meV_per_atom": 1}, "structure": {"cell": {"a": 7.783, "c": 13.569}, "sites": [["Sr", "4a", 0, 0, 0.25], ["Pa", "8h", 0.1547, 0.6547, 0], ["Se", "4c", 0, 0, 0], ["Se", "16l", 0.1507, 0.6507, 0.3622]], "relaxed_in": "r²SCAN+rVV10", "before_relaxation": {"source": "a calculated one from the Open Quantum Materials Database", "space_group": "I4/mcm", "cell": {"a": 7.813, "c": 13.722}, "sites": [["Sr", "4a", 0, 0, 0.25], ["Pa", "8h", 0.1544, 0.6544, 0], ["Se", "4c", 0, 0, 0], ["Se", "16l", 0.1499, 0.6499, 0.3639]]}}, "notes_on_the_results": {"notes": ["Through its 10 Se, Sr shares faces with 8 Pa, edges with 4 Sr, and corners with 2 Sr and 8 Pa. Through its 8 Se, Pa shares faces with 4 Sr and 5 Pa, and corners with 4 Sr and 2 Pa.", "The formation energy is relative to fcc Sr (ferromagnetic in r²SCAN+rVV10, unlike the real metal; the moments lower that metal by about 8 meV per Sr atom), tetragonal Pa and trigonal Se.", "The crystal lies 20 meV per atom above another structure of this formula, one built by analogy with a form of SrTh₂Se₅, in space group P2_1/c. That structure has a formation energy of −1.844 eV per atom and 26.1 Å³ per atom, and is listed with 32 atoms in its primitive cell. On its own mesh of k-points, that structure's gap is 0.2 eV in r²SCAN+rVV10 (a full calculation may find another magnetic order, and a gap that differs by about 1 eV).", "The magnetic order is undecided, since the lowest states are too close to rank with confidence.", "Spin–orbit coupling's change in the states at the Fermi level is so large that it may come from a sharp peak in the density of states, and is then unreliable."]}, "run_times": {"relaxation_and_ground_state": ["The learned potential PET-MAD, first guess at the structure, which DFT may not use (16 atoms): 9 s on 4 vCPUs (AMD EPYC).", "r²SCAN+rVV10 single point, 2 runs (16 atoms): 10 s (5×5×5 k-mesh, light settings) and 23 s (3×3×3 k-mesh, spin-polarised) on 4 vCPUs (AMD EPYC).", "r²SCAN+rVV10 single point, 16 runs (spin-polarised): from 8 s to 2.6 min (both of those: 16 atoms, 5×5×5 k-mesh, light settings) on 16 vCPUs, summing to 14 min.", "r²SCAN+rVV10 relaxation, 2 runs (spin-polarised): 36 s (16 atoms, 5×5×5 k-mesh, 6 steps) and 49 s (32 atoms, 32 k-points, 4 steps) on 16 vCPUs (Intel Xeon).", "r²SCAN+rVV10 single point with band energies, 2 runs (16 atoms, 256 k-points, spin-polarised): 48 s (bands at 6 k-points) and 87 s (bands at 70 k-points) on 16 vCPUs (Intel Xeon).", "r²SCAN+rVV10 single point with density of states (16 atoms, 75 k-points, 600-point k-mesh for the density of states, spin-polarised): 43 s on 16 vCPUs (Intel Xeon).", "r²SCAN+rVV10+SOC single point with density of states (16 atoms, 75 k-points, 600-point k-mesh for the density of states): 2.1 min on 16 vCPUs (Intel Xeon).", "Together these used 5.6 vCPU-hours."]}}